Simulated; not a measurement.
{"formula": "Ca3Mg2Cu2Sb4", "space_group": "P-3m1", "property": "infrared spectrum", "method": {"name": "r²SCAN+rVV10, from the harmonic vibrations at Γ and the Born charges, with the response to a field in r²SCAN", "program": "dft", "known_error": "In our tests of r²SCAN on 200 measured infrared and Raman lines of 41 crystals, half of the frequencies were within 1.6% and nine in ten within 7%, soft ones worst, but no intensity was compared with a measurement."}, "notes": ["By symmetry, the optical modes are 5A1g + 5Eg, seen in Raman spectra alone; and 5A2u + 5Eu, seen in infrared spectra alone.", "Only a few kinds of bond are examined in naming a mode's motion, so it may also stretch others.", "The lines are at their harmonic, transverse frequencies. Stability away from Γ wasn't calculated. Intensities are areas, averaged over directions and for a mole of the formula as it's written. A relative one has the largest as 100, and is null where symmetry forbids the line. Brackets give the direction of the field that is absorbed. Only the main shares of the kinetic energy are given.", "The values leave out spin–orbit coupling.", "The remaining notes are on the crystal's structure and ground state.", "With spin–orbit coupling a gap in r²SCAN+rVV10 is usually too narrow, so it needn't be nearer the real one than the gap without."], "caution": "The crystal's structure or ground state is in some doubt; see the notes after the results.", "structure": {"cell": {"a": 4.508, "c": 15.697}, "sites": [["Ca", "1a", 0, 0, 0], ["Ca", "2c", 0, 0, 0.2564], ["Mg", "2d", "1/3", "2/3", 0.4381], ["Cu", "2d", "1/3", "2/3", 0.8702], ["Sb", "2d", "1/3", "2/3", 0.1278], ["Sb", "2d", "1/3", "2/3", 0.6244]], "relaxed_in": "r²SCAN+rVV10", "starting_structure": "a calculated one from the Alexandria database"}, "values": {"infrared_active_lines": 10, "strongest_line_cm-1": 163, "its_intensity_km_per_mol": 926, "total_intensity_km_per_mol": 2900, "highest_polar_longitudinal_frequency_cm-1": 266, "lines": [{"frequency_cm-1": 51, "symmetry": "Eg", "relative_intensity": null, "raman_active": true, "kinetic_energy": "Sb 60%, Cu 26%"}, {"frequency_cm-1": 52, "symmetry": "Eu (⊥ c)", "relative_intensity": 0, "raman_active": false, "kinetic_energy": "Sb 70%"}, {"frequency_cm-1": 56, "symmetry": "A2u (∥ c)", "relative_intensity": 4, "raman_active": false, "kinetic_energy": "Cu 76%, Sb 21%"}, {"frequency_cm-1": 64, "symmetry": "A1g", "relative_intensity": null, "raman_active": true, "kinetic_energy": "Cu 86%"}, {"frequency_cm-1": 78, "symmetry": "Eg", "relative_intensity": null, "raman_active": true, "kinetic_energy": "Sb 78%"}, {"frequency_cm-1": 79, "symmetry": "A2u (∥ c)", "relative_intensity": 2, "raman_active": false, "kinetic_energy": "Sb 85%"}, {"frequency_cm-1": 88, "symmetry": "A1g", "relative_intensity": null, "raman_active": true, "kinetic_energy": "Sb 80%"}, {"frequency_cm-1": 120, "symmetry": "A1g", "relative_intensity": null, "raman_active": true, "kinetic_energy": "Sb 97%"}, {"frequency_cm-1": 140, "symmetry": "Eu (⊥ c)", "relative_intensity": 4, "raman_active": false, "kinetic_energy": "Ca 92%"}, {"frequency_cm-1": 150, "symmetry": "Eu (⊥ c)", "relative_intensity": 74, "raman_active": false, "kinetic_energy": "Ca 83%"}, {"frequency_cm-1": 150, "symmetry": "Eg", "relative_intensity": null, "raman_active": true, "kinetic_energy": "Ca 84%"}, {"frequency_cm-1": 163, "symmetry": "A2u (∥ c)", "relative_intensity": 100, "raman_active": false, "kinetic_energy": "Ca 76%, Sb 17%"}, {"frequency_cm-1": 184, "symmetry": "Eu (⊥ c)", "relative_intensity": 40, "raman_active": false, "kinetic_energy": "Cu 55%, Sb 42%", "motion": "stretches Cu–Sb"}, {"frequency_cm-1": 185, "symmetry": "Eg", "relative_intensity": null, "raman_active": true, "kinetic_energy": "Cu 58%, Sb 41%", "motion": "stretches Cu–Sb"}, {"frequency_cm-1": 207, "symmetry": "A1g", "relative_intensity": null, "raman_active": true, "kinetic_energy": "Ca 66%, Mg 25%"}, {"frequency_cm-1": 222, "symmetry": "A2u (∥ c)", "relative_intensity": 1, "raman_active": false, "kinetic_energy": "Ca 94%"}, {"frequency_cm-1": 236, "symmetry": "A1g", "relative_intensity": null, "raman_active": true, "kinetic_energy": "Mg 75%, Ca 22%", "motion": "stretches Mg–Sb"}, {"frequency_cm-1": 250, "symmetry": "Eu (⊥ c)", "relative_intensity": 78, "raman_active": false, "kinetic_energy": "Mg 82%, Sb 18%", "motion": "stretches Mg–Sb"}, {"frequency_cm-1": 261, "symmetry": "A2u (∥ c)", "relative_intensity": 11, "raman_active": false, "kinetic_energy": "Mg 80%", "motion": "stretches Mg–Sb"}, {"frequency_cm-1": 269, "symmetry": "Eg", "relative_intensity": null, "raman_active": true, "kinetic_energy": "Mg 89%", "motion": "stretches Mg–Sb"}]}, "ground_state": {"method": "r²SCAN+rVV10", "program": "dft", "energy_above_hull_meV_per_atom": 13, "magnetic_order": "none"}, "notes_on_the_results": {"notes": ["The Born charges, as means over directions and each element's atoms, are 2.46 for Ca, 1.70 for Mg, 0.52 for Cu and −2.96 for Sb.", "The remaining notes are on the crystal's structure and ground state.", "In r²SCAN+rVV10, a gap as narrow as this crystal's is often half the real one, or less."]}, "run_times": {"this_property": ["r²SCAN+rVV10 finite-difference Γ-point phonons with their ground state (11 atoms, 98 k-points): 53 s on 16 vCPUs (AMD EPYC).", "r²SCAN DFPT permittivity and Born charges with their ground state (11 atoms, 98 k-points, 300-point k-mesh for the density and further k-points of its own for the field's response): 1.9 min on 16 vCPUs (AMD EPYC).", "Together these used 45 vCPU-minutes."]}}